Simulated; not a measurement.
{"formula": "La6AuSi2", "space_group": "Immm", "property": "Mössbauer parameters", "of": {"nucleus": "197Au"}, "method": {"name": "r²SCAN", "program": "dft", "known_error": "Those of linear gold(I) were 11 to 38% too small, and those of square-planar gold(III) up to 1.9 mm/s off, most of all where the measured one is near zero. These runs use the DFT code's usual PAW data, as the ground state did."}, "notes": ["The hyperfine field rests on the calculated magnetic order, leaves out its orbital and dipolar parts, which can be as large, and isn't given as a value. It has hardly been tested at this nucleus, and may be several times off.", "Spin–orbit coupling is left out, which can move the gradients at and beside Au. In our tests it moved some heavy elements' by next to nothing, and Bi's in Bi₂Se₃ by over half.", "The gradients are those of the magnetic state, whose order, uneven filling of the orbitals or slight distortion can give a site a gradient or an asymmetry that the structure's symmetry forbids.", "The line was fitted to shifts from −1.47 to +2.45 mm/s, so one outside that range may be further off."], "caution": "The crystal's structure or ground state is in some doubt; see the notes after the results.", "structure": {"cell": {"a": 10.158, "b": 10.264, "c": 10.428}, "sites": [["La", "8l", 0, 0.1963, 0.2536], ["La", "8m", 0.2934, 0, 0.3273], ["La", "8n", 0.262, 0.1714, 0], ["Au", "2a", 0, 0, 0], ["Au", "2c", 0.5, 0.5, 0], ["Si", "4g", 0, 0.37, 0], ["Si", "4j", 0.5, 0, 0.1141]], "relaxed_in": "r²SCAN", "starting_structure": "a calculated one from the Alexandria database"}, "values": {"sites": {"Au1": {"isomer_shift_mm_per_s": null, "quadrupole_splitting_mm_per_s": 0.79, "Vzz_1e21_V_per_m2": 7.24, "asymmetry": 0.45, "Vzz_axis": "along a", "contact_hyperfine_field_T": null}, "Au2": {"isomer_shift_mm_per_s": null, "quadrupole_splitting_mm_per_s": 1.78, "Vzz_1e21_V_per_m2": 16.1, "asymmetry": 0.52, "Vzz_axis": "along c", "contact_hyperfine_field_T": null}}}, "ground_state": {"method": "r²SCAN", "program": "dft", "energy_above_hull_meV_per_atom": 52, "magnetic_order": "ferromagnetic"}, "notes_on_the_results": {"notes": ["The parameters are for atoms at rest. Velocities are for the γ ray of 77.3 keV. The splitting has the sign of eQVzz, for the ground level's tabulated quadrupole moment Q of +547 mb (Stone, IAEA, INDC(NDS)-0833, 2021). A site's number counts its element's sites in the structure's order.", "At Au1 the isomer shift comes out as +6.25 mm/s.", "At Au1 the calculation gives a contact hyperfine field of −3.8 T, counted as positive along the crystal's net spin moment.", "At Au2 the isomer shift comes out as +5.55 mm/s.", "At Au2 the calculation gives a contact hyperfine field of −21.4 T, counted as positive along the crystal's net spin moment.", "By Löwdin's projections in the DFT code, Au1's d orbitals hold 9.56 electrons, and dxy + dx²−y² − (dxz + dyz)/2 − dz² is +0.02, with z along the axis of Vzz; Au2's d orbitals hold 9.57 electrons, and dxy + dx²−y² − (dxz + dyz)/2 − dz² is +0.04, with z along the axis of Vzz. These counts move charge from anions to cations, so they compare only between sites with like neighbours, and to about 0.03 electron. A positive imbalance makes Vzz more positive, but uneven p orbitals, which aren't counted, often outweigh it.", "The isomer shift is against a source in Pt, from the density at the nucleus by a straight line that is fitted to the measured shifts of 12 sites. It misses those by nearly a fifth of their range, so the shift isn't given as a value.", "The remaining notes are on the crystal's structure and ground state.", "DFT often gives a metal weak moments that the real one lacks, so this one's may not be real."]}, "run_times": {"this_property": ["r²SCAN single point with electric field gradients (18 atoms, 7×7×7 k-mesh, spin-polarised): 9.2 min on 16 vCPUs (Intel Xeon).", "r²SCAN single point with electric field gradients on a coarser k-mesh as a check (18 atoms, 192 k-points, spin-polarised): 3.8 min on 16 vCPUs (Intel Xeon).", "r²SCAN single point (18 atoms, 192 k-points, spin-polarised): 81 s on 16 vCPUs (AMD EPYC).", "Together these used 3.8 vCPU-hours."]}}